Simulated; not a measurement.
{"formula": "Cs4BiH", "space_group": "C2/c", "property": "electric field gradients and quadrupole couplings", "method": {"name": "r²SCAN+rVV10", "program": "dft", "known_error": "In our tests on 74 crystals, 83 quadrupole couplings of various elements lay typically 10% from the measured ones, and within 25% four times in five, though small ones can be far off."}, "notes": ["The gradients are for atoms at rest. Vzz is the tensor's principal value of largest size. A coupling is the size of eQVzz/h, for the isotope's tabulated quadrupole moment Q (Stone, IAEA, INDC(NDS)-0833, 2021, and for Bi arXiv:2503.19488). A site's number counts its element's sites in the structure's order. The gradients are calculated with harder PAW data than usual, which can change the gradients at elements other than Bi by about a tenth.", "Spin–orbit coupling is left out, which can move the gradients at and beside Bi. In our tests it moved some heavy elements' by next to nothing, and Bi's in Bi₂Se₃ by over half.", "Our tests had no ²H.", "The remaining notes are on the crystal's structure and ground state.", "Without spin–orbit coupling, the gap in r²SCAN+rVV10 of a compound of Pb, Bi or Po can be far wider than the real one, as it is in PbTe and Bi₂Te₃.", "With spin–orbit coupling a gap in r²SCAN+rVV10 is usually too narrow, so it needn't be nearer the real one than the gap without."], "caution": "Some of these results are doubtful; see the notes after them.", "values": {"sites": {"Cs1": {"Vzz_1e21_V_per_m2": 11.9, "asymmetry": 0.64, "isotope": "133Cs", "quadrupole_coupling_size_MHz": 0.99, "highest_NQR_line_MHz": 0.203}, "Cs2": {"Vzz_1e21_V_per_m2": -3.24, "asymmetry": 0.86, "isotope": "133Cs", "quadrupole_coupling_size_MHz": 0.269, "highest_NQR_line_MHz": 0.053}, "Bi": {"Vzz_1e21_V_per_m2": 18.1, "asymmetry": 0.31, "Vzz_axis": "at 78° to its shortest bond (to Cs)", "isotope": "209Bi", "quadrupole_coupling_size_MHz": 184, "highest_NQR_line_MHz": 30.5}, "H": {"Vzz_1e21_V_per_m2": 0.042, "asymmetry": 0.24, "isotope": "2H", "quadrupole_coupling_size_MHz": 0.0029, "highest_NQR_line_MHz": 0.0024}}}, "structure": {"cell": {"a": 10.201, "b": 15.608, "c": 7.1, "beta": 107.07}, "sites": [["Cs", "8f", 0.1071, 0.1521, 0.0566], ["Cs", "8f", 0.2009, 0.4234, 0.3521], ["Bi", "4e", 0, 0.6428, 0.25], ["H", "4e", 0, -0.0063, 0.25]], "relaxed_in": "r²SCAN+rVV10", "starting_structure": "a calculated one from the Alexandria database"}, "ground_state": {"method": "r²SCAN+rVV10", "program": "dft", "energy_above_hull_meV_per_atom": 50, "magnetic_order": "none"}, "notes_on_the_results": {"notes": ["By Löwdin's projections, Bi's p orbital along the axis of Vzz holds 1.28 electrons, and the two across it 1.29 each on average. These counts move charge from anions to cations, so they compare only between sites with like neighbours, and to about 0.03 electron. In our tests an imbalance of under 0.2 electron followed the gradient poorly.", "Where the asymmetry is near 1, Vzz's sign and axis say little."]}, "run_times": {"this_property": ["r²SCAN+rVV10 single point with electric field gradients (12 atoms, 80 k-points, 800 eV cutoff): 79 s on 16 vCPUs (Intel Xeon).", "r²SCAN+rVV10 single point (12 atoms, 80 k-points): 25 s on 16 vCPUs (Intel Xeon).", "Together these used 28 vCPU-minutes."]}}